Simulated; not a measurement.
{"formula": "Lu5Ge3", "space_group": "P6_3/mcm", "property": "relaxed structure and ground state", "method": {"name": "vdW-DF2", "program": "VASP 6.6.1", "in_general": "The crystal is relaxed with density functional theory in VASP, a plane-wave PAW code, using vdW-DF2, a nonlocal van der Waals functional, with spin. DFT starts from a learned potential's guess (PET-MAD or PET-OMat) where that lies near the starting structure, and from the starting structure too where the guess goes far. A few collinear magnetic orders are tried wherever a moment survives, and the relaxation keeps the starting symmetry unless such an order lowers it. All this is at 0 K, for perfectly ordered crystals, without zero-point energy, spin–orbit coupling or a Hubbard U. VASP gives the energies, forces and stresses, and our own optimiser moves the atoms and the cell, with the stress corrected for the finite cutoff."}, "values": {"volume_Å3_per_atom": 24.57, "density_g_per_cm3": 9.23, "formation_energy_eV_per_atom": -0.619, "band_gap_eV": 0.0, "magnetic_order": "none"}, "structure": {"cell": {"a": 8.44, "c": 6.373}, "sites": [["Lu", "4d", "1/3", "2/3", 0], ["Lu", "6g", 0.2387, 0, 0.25], ["Ge", "6g", 0.6069, 0, 0.25]], "relaxed_in": "vdW-DF2", "starting_structure": "a calculated one from the Materials Project", "before_relaxation": {"space_group": "P6_3/mcm", "cell": {"a": 8.233, "c": 6.204}, "sites": [["Lu", "4d", "1/3", "2/3", 0], ["Lu", "6g", 0.2412, 0, 0.25], ["Ge", "6g", 0.6064, 0, 0.25]]}}, "notes_on_the_results": {"notes": ["Relaxed Lu₅Ge₃: space group P6_3/mcm, 16 atoms in the primitive cell, 24.57 Å³ per atom, 9.23 g/cm³", "Neighbours: Lu1 has 6 Ge at 3.05 Å and 8 Lu (2 at 3.19 and 6 at 3.65 Å). Lu2 has 5 Ge (2 at 2.89, 1 at 3.11 and 2 at 3.44 Å) and 6 Lu (2 at 3.49 and 4 at 3.65 Å). Ge has 9 Lu at 2.89 to 3.44 Å. The shortest Ge–Ge distance is 3.66 Å.", "Formation energy: −0.619 eV per atom, from hcp Lu (space group P6_3/mmc) and Ge (space group Fd-3m).", "Magnetism: no moments. No lower state came from starting with parallel spins.", "Band gap (vdW-DF2): none, so it is a metal. The density of states at the Fermi level, averaged over about 0.1 eV, is 0.49 per eV per atom."]}, "run_times": {"this_calculation": ["VASP, vdW-DF2 single point, 4 runs (16 atoms): from 1.9 min (3×3×3 k-mesh, spin-polarised, light settings) to 4.5 min (175 k-points) on 32 vCPUs, summing to 13 min.", "The learned potential PET-OMat, finite-difference Hessian to precondition DFT's relaxation (16 atoms): 11 s on 4 vCPUs (AMD EPYC).", "VASP, vdW-DF2 relaxation (16 atoms, 80 k-points, 4 steps): 13 min on 32 vCPUs (Intel Xeon).", "VASP, vdW-DF2 single point with band energies (16 atoms, 150 k-points, bands at 64 k-points): 8.8 min on 32 vCPUs (AMD EPYC).", "Together these used 18 vCPU-hours."]}}